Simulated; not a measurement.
{"formula": "LaRhAs", "space_group": "I4_1md", "property": "surface energy and work function", "of": {"face": "(1 1 2)", "terminations": ["Rh, with La at 0.47 Å beneath it as cut", "As, with La at 0.45 Å beneath it as cut"]}, "method": {"name": "r²SCAN on a slab", "program": "dft", "known_error": "In our r²SCAN tests, work functions were 0.2 eV too low on average and up to 0.7 (37 faces of 16 crystals), and five elements' mean surface energies within 21% of measurement; compounds' are untested."}, "notes": ["The surface stress is rough: in our test on one face of a metal, it went from 0.8 to 1.9 N/m with the mesh and the thickness.", "The cut breaks 12.5 La–As (3.21 to 3.29 Å), 12.5 La–Rh (3.23 to 3.25 Å) and 4.2 Rh–As (2.46 Å) bonds per nm², for the two new faces together.", "The slab's two sides differ, so its energy and stress are their means, and any pair of numbers is in the order of the terminations.", "The slab is bare and stoichiometric. A learned potential (PET-OMat) chose its cut and starting positions, from which r²SCAN relaxed it, with its middle held. A reconstruction may have been missed, and no other thickness was tried."], "values": {"mean_surface_energy_J_per_m2": 0.99, "work_function_eV": [3.42, 3.81], "mean_tensile_surface_stress_averaged_over_directions_N_per_m": 1.0, "outer_atoms_move_out_from_slab_middle_A": [{"Rh": -0.56}, {"As": -0.1}]}, "structure": {"cell": {"a": 4.201, "c": 14.978}, "sites": [["La", "4a", 0, 0, 0], ["Rh", "4a", 0, 0, 0.4156], ["As", "4a", 0, 0, 0.5806]], "relaxed_in": "r²SCAN", "starting_structure": "a measured one from the Crystallography Open Database", "slab": {"atoms": 30, "thickness_A": 13.8, "surface_cell": {"a": 5.94, "b": 8.06, "gamma": 90.0}}}, "ground_state": {"method": "r²SCAN", "program": "dft", "energy_above_hull_meV_per_atom": 0, "magnetic_order": "none"}, "run_times": {"this_property": ["The learned potential PET-OMat, first guess at the structure, which DFT may not use (6 atoms): 7 s on 4 vCPUs (AMD EPYC).", "The learned potential PET-OMat, screening and relaxations of candidate slabs, 3 runs (at most 112 atoms): from 64 s (1 face) to 3.9 min (12 faces) on 16 vCPUs (AMD EPYC), summing to 6.2 min.", "r²SCAN relaxation in a fixed cell, 3 runs (cell with vacuum): from 48 s (24 atoms, 45 k-points, 4 steps) to 1.9 min (24 atoms, 45 k-points, 6 steps) on 16 vCPUs (AMD EPYC), summing to 4.3 min.", "r²SCAN single point, 4 runs: from 45 s to 2.4 min (both of those: 24 atoms, 91 k-points, cell with vacuum) on 16 vCPUs (AMD EPYC), summing to 5.5 min.", "r²SCAN single point, 2 runs (6 atoms): 1.8 min (1,547 k-points) and 2.0 min (1,680 k-points) on 4 vCPUs (AMD EPYC).", "Together these used 4.5 vCPU-hours.", "These runs were for 3 cuts of its faces together."]}}